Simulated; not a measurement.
{"formula": "Li5CmO5", "space_group": "C2/m", "property": "electric field gradients and quadrupole couplings", "method": {"name": "r²SCAN", "program": "dft", "known_error": "In our tests on 74 crystals, none a known magnet or with a U, 83 quadrupole couplings lay typically 10% from the measured ones, but small ones can be far off, and in four salts with nearly degenerate d orbitals Fe's Mössbauer splittings were mostly 1.6 to 3 times too large."}, "notes": ["The gradients are for atoms at rest. Vzz is the tensor's principal value of largest size. A coupling is the size of eQVzz/h, for the isotope's tabulated quadrupole moment Q (Stone, IAEA, INDC(NDS)-0833, 2021). A site's number counts its element's sites in the structure's order.", "Spin–orbit coupling is left out, which can move the gradients at and beside Cm. In our tests it moved some heavy elements' by next to nothing, and Bi's in Bi₂Se₃ by over half.", "The gradients are those of the magnetic state, whose order, uneven filling of the orbitals or slight distortion can give a site a gradient or an asymmetry that the structure's symmetry forbids. Where it makes a site's atoms differ, the largest is given. An NQR line leaves out the hyperfine field of that order, which would split it.", "The remaining notes are on the crystal's structure and ground state.", "Nearly all the compounds of Cm from which the hull is built are copies of like elements' compounds, so a missing competing phase is likelier than usual.", "A partly filled 5f shell has several states in r²SCAN, and a calculation can end in one that is up to 0.1 eV per atom above the lowest, with another gap and another ranking of the magnetic orders.", "The ground state's moments on curium are the spins alone, without the orbital moments that spin–orbit coupling brings. The real moments on curium, and their order, may be quite different, or they may vanish.", "r²SCAN can choose the wrong magnetic order in a metal."], "caution": "Some of these results are doubtful; see the notes after them.", "structure": {"cell": {"a": 9.882, "b": 4.357, "c": 5.998, "beta": 112}, "sites": [["Li", "2a", 0, 0, 0], ["Li", "4i", 0.2906, 0, 0.1672], ["Li", "4i", 0.3159, 0, 0.6355], ["Cm", "2c", 0, 0, 0.5], ["O", "2d", 0, 0.5, 0.5], ["O", "4i", 0.1493, 0, 0.3168], ["O", "4i", 0.1727, 0, 0.8249]], "relaxed_in": "r²SCAN", "starting_structure": "a guess, made by putting other elements into another crystal's structure, with its cell estimated from like compounds, by learned potentials and a fit to DFT's volumes"}, "values": {"sites": {"Li1": {"Vzz_1e21_V_per_m2": -0.47, "asymmetry": 0.8, "Vzz_axis": "towards a neighbouring O", "isotope": "7Li", "quadrupole_coupling_size_MHz": 0.453, "highest_NQR_line_MHz": 0.25}, "Li2": {"Vzz_1e21_V_per_m2": 0.05, "asymmetry": 0.69, "Vzz_axis": "along a", "isotope": "7Li", "quadrupole_coupling_size_MHz": 0.051, "highest_NQR_line_MHz": 0.027}, "Li3": {"Vzz_1e21_V_per_m2": 0.07, "asymmetry": 0.29, "Vzz_axis": "at 16° to its shortest bond (to O)", "isotope": "7Li", "quadrupole_coupling_size_MHz": 0.065, "highest_NQR_line_MHz": 0.033}, "Cm": {"Vzz_1e21_V_per_m2": null}, "O1": {"Vzz_1e21_V_per_m2": 2.44, "asymmetry": 0.38, "isotope": "17O", "quadrupole_coupling_size_MHz": 1.51, "highest_NQR_line_MHz": 0.442}, "O2": {"Vzz_1e21_V_per_m2": 2.9, "asymmetry": 0.61, "isotope": "17O", "quadrupole_coupling_size_MHz": 1.8, "highest_NQR_line_MHz": 0.507}, "O3": {"Vzz_1e21_V_per_m2": 5.67, "asymmetry": 0.18, "isotope": "17O", "quadrupole_coupling_size_MHz": 3.51, "highest_NQR_line_MHz": 1.05}}}, "ground_state": {"method": "r²SCAN", "program": "dft", "energy_above_hull_meV_per_atom": 33, "magnetic_order": "ferromagnetic"}, "notes_on_the_results": {"notes": ["In 10²¹ V/m², Vzz comes out as +27.4 (asymmetry 0.01) at Cm. That isn't given as a value, since the f shell may be partly filled, and this calculation can't be relied on for which of its orbitals are filled.", "At O1, O2 and O3, a coarser mesh of k-points may change the gradient by up to a quarter, or by 0.04 × 10²¹ V/m² where it is small.", "The remaining notes are on the crystal's structure and ground state.", "r²SCAN puts the filled 5f levels of curium too high and the empty ones too low, which can close a gap, and then makes its magnetic order unreliable. Such salts are usually insulators, so the real crystal may well have a gap."]}, "run_times": {"this_property": ["r²SCAN single point with electric field gradients, 2 runs (11 atoms, spin-polarised): 48 s (784 k-points) and 1.9 min (1,617 k-points) on 16 vCPUs (Intel Xeon)."]}}